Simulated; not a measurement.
{"material": "amorphous Ti₀.₉Ga₀.₁O₁.₉₅ on GaN", "family": "amorphous insulators on GaN and silicon carbide", "design": {"channel": "GaN", "host": "Ti", "guest": "Ga", "share": 0.1, "nitrogen": 0}, "what": "one periodic stack of amorphous Ti₀.₉Ga₀.₁O₁.₉₅ and GaN(0001), with two interfaces", "formula": "Ga124Ti34H18N120O83", "method": "Quenched from the melt with the learned potential PET-MAD, and partly relaxed in r²SCAN with the channel's inner planes held. The barriers use this stack's line-up, HSE06 edges for the channel, and dielectric-dependent PBE0 edges for the vibrating glass. The channel is two mirrored halves, whose backs are capped with hydrogen and face each other across a gap.", "check_against_measurements": {"summary": "Barriers for holes were compared with 18 photoemission values from three groups, mostly of simple oxides on GaN. A change of insulator within one group's values was 0.63 eV off, against 1.03 eV for predicting no change, but among the metal oxides alone it was hardly better than predicting no change. Barriers for electrons failed the same check (1.6 eV off, no better than no change), and oxynitrides, the interface's own dipole and the other properties are unchecked.", "properties": {"barrier for holes": {"bar": "missed, with an error in a change of 0.63 eV, where 0.5 was allowed and predicting no change gives 1.03", "least_change_taken_as_resolved": "0.65 eV"}}, "failed": {"barrier for electrons": "an error in a change of 1.63 eV, against a bar of 0.50 and 1.60 for predicting no change"}}, "known_limit": "Against 12 measured cases on GaN and SiC, ten of this method's conduction edges were within about 0.8 eV, as often high as low. MgO's was about 3 eV too low, and that of an oxide of Al and Ti 1.5 eV too high. So a change in the barrier for electrons between insulators was no better than predicting none.", "caveats": ["By our own rule, a cell is partly crystallised if its cations' strongest Bragg peak is over half a perfect crystal's. Glassy ones have 0.15 to 0.4 of it, and some lie between.", "The hybrid's gaps of these glasses can miss those of real films by about 2 eV either way. Silica's is 9.9 eV against a measured 8.9 (Afanas'ev and Stesmans, 2000), and MgO's barriers on GaN are 2.3 eV for holes and 0.1 for electrons, against a measured 1.2 and 2.8 (Supardan and colleagues, 2019)."], "against_photoemission": "This very pair wasn't compared. In the check's TiO₂ on GaN, the insulator's conduction edge over the channel's valence edge is 0.53 eV above one group's measured value, and the barrier for holes is 0.34 eV above one group's measured value. This design may miss by another amount.", "quench_ps": 13.8, "partly_crystallised": false, "strongest_bragg_peak_of_the_cations": 0.289, "barriers_ev": {"electrons": 0.524, "holes": 1.093}, "r2scan_gap_at_one_k_point_ev": 2.384, "largest_force_left_ev_angstrom": 0.045, "structure_from_learned_potential": {"lattice_angstrom": [[9.567, 5.524, 0.0], [-9.567, 5.524, 0.0], [0.0, 0.0, 47.09]], "sites_fractional": [["Ga", 0.9982, 0.496, 0.5965], ["Ga", 0.1609, 0.83, 0.5953], ["Ga", 0.0007, 0.0013, 0.5936], ["Ga", 0.1638, 0.3329, 0.5965], ["Ga", 0.3352, 0.6723, 0.5973], ["Ga", 0.3319, 0.1664, 0.5938], ["Ga", 0.502, 0.4974, 0.5962], ["Ga", 0.6666, 0.8296, 0.5954], ["Ga", 0.5004, 0.9991, 0.5955], ["Ga", 0.6672, 0.3322, 0.5945], ["Ga", 0.8329, 0.6636, 0.5945], ["Ga", 0.8316, 0.1656, 0.5965], ["N", 0.1647, 0.6641, 0.5829], ["N", 0.3308, 0.9969, 0.5828], ["N", 0.1683, 0.1706, 0.5809], ["N", 0.3341, 0.5019, 0.5845], ["N", 0.5023, 0.834, 0.582], ["N", 0.5001, 0.3318, 0.5813], ["N", 0.6653, 0.6628, 0.5813], ["N", 0.8311, 0.9993, 0.5825], ["N", 0.666, 0.165, 0.5815], ["N", 0.8347, 0.498, 0.5814], ["N", 0.9964, 0.8324, 0.5811], ["N", 0.9984, 0.3309, 0.5821], ["Ga", 0.1663, 0.6658, 0.5412], ["Ga", 0.3332, 0.9994, 0.5408], ["Ga", 0.1671, 0.1679, 0.5401], ["Ga", 0.3336, 0.5004, 0.5418], ["Ga", 0.5003, 0.8333, 0.5408], ["Ga", 0.5005, 0.3337, 0.5403], ["Ga", 0.6664, 0.666, 0.5405], ["Ga", 0.8326, 0.0001, 0.5409], ["Ga", 0.6669, 0.1664, 0.5406], ["Ga", 0.8339, 0.4997, 0.5405], ["Ga", 0.9993, 0.833, 0.5402], ["Ga", 0.9997, 0.3329, 0.541], ["N", 0.0, 0.5, 0.5271], ["N", 0.1667, 0.8333, 0.5271], ["N", 0.0, 0.0, 0.5271], ["N", 0.1667, 0.3333, 0.5271], ["N", 0.3333, 0.6667, 0.5271], ["N", 0.3333, 0.1667, 0.5271], ["N", 0.5, 0.5, 0.5271], ["N", 0.6667, 0.8333, 0.5271], ["N", 0.5, 0.0, 0.5271], ["N", 0.6667, 0.3333, 0.5271], ["N", 0.8333, 0.6667, 0.5271], ["N", 0.8333, 0.1667, 0.5271], ["Ga", 0.0, 0.5, 0.4855], ["Ga", 0.1667, 0.8333, 0.4855], ["Ga", 0.0, 0.0, 0.4855], ["Ga", 0.1667, 0.3333, 0.4855], ["Ga", 0.3333, 0.6667, 0.4855], ["Ga", 0.3333, 0.1667, 0.4855], ["Ga", 0.5, 0.5, 0.4855], ["Ga", 0.6667, 0.8333, 0.4855], ["Ga", 0.5, 0.0, 0.4855], ["Ga", 0.6667, 0.3333, 0.4855], ["Ga", 0.8333, 0.6667, 0.4855], ["Ga", 0.8333, 0.1667, 0.4855], ["N", 0.1667, 0.6667, 0.4719], ["N", 0.3333, 1.0, 0.4719], ["N", 0.1667, 0.1667, 0.4719], ["N", 0.3333, 0.5, 0.4719], ["N", 0.5, 0.8333, 0.4719], ["N", 0.5, 0.3333, 0.4719], ["N", 0.6667, 0.6667, 0.4719], ["N", 0.8333, 1.0, 0.4719], ["N", 0.6667, 0.1667, 0.4719], ["N", 0.8333, 0.5, 0.4719], ["N", 0.0, 0.8333, 0.4719], ["N", 1.0, 0.3333, 0.4719], ["Ga", 0.1667, 0.6667, 0.4304], ["Ga", 0.3333, 1.0, 0.4304], ["Ga", 0.1667, 0.1667, 0.4304], ["Ga", 0.3333, 0.5, 0.4304], ["Ga", 0.5, 0.8333, 0.4304], ["Ga", 0.5, 0.3333, 0.4304], ["Ga", 0.6667, 0.6667, 0.4304], ["Ga", 0.8333, 1.0, 0.4304], ["Ga", 0.6667, 0.1667, 0.4304], ["Ga", 0.8333, 0.5, 0.4304], ["Ga", 0.0, 0.8333, 0.4304], ["Ga", 1.0, 0.3333, 0.4304], ["N", 0.0, 0.5, 0.4168], ["N", 0.1667, 0.8333, 0.4168], ["N", 0.0, 0.0, 0.4168], ["N", 0.1667, 0.3333, 0.4168], ["N", 0.3333, 0.6667, 0.4168], ["N", 0.3333, 0.1667, 0.4168], ["N", 0.5, 0.5, 0.4168], ["N", 0.6667, 0.8333, 0.4168], ["N", 0.5, 0.0, 0.4168], ["N", 0.6667, 0.3333, 0.4168], ["N", 0.8333, 0.6667, 0.4168], ["N", 0.8333, 0.1667, 0.4168], ["Ga", 0.0, 0.5, 0.3752], ["Ga", 0.1667, 0.8333, 0.3752], ["Ga", 0.0, 0.0, 0.3752], ["Ga", 0.1667, 0.3333, 0.3752], ["Ga", 0.3333, 0.6667, 0.3752], ["Ga", 0.3333, 0.1667, 0.3752], ["Ga", 0.5, 0.5, 0.3752], ["Ga", 0.6667, 0.8333, 0.3752], ["Ga", 0.5, 0.0, 0.3752], ["Ga", 0.6667, 0.3333, 0.3752], ["Ga", 0.8333, 0.6667, 0.3752], ["Ga", 0.8333, 0.1667, 0.3752], ["N", 0.1667, 0.6667, 0.3616], ["N", 0.3333, 1.0, 0.3616], ["N", 0.1667, 0.1667, 0.3616], ["N", 0.3333, 0.5, 0.3616], ["N", 0.5, 0.8333, 0.3616], ["N", 0.5, 0.3333, 0.3616], ["N", 0.6667, 0.6667, 0.3616], ["N", 0.8333, 1.0, 0.3616], ["N", 0.6667, 0.1667, 0.3616], ["N", 0.8333, 0.5, 0.3616], ["N", 0.0, 0.8333, 0.3616], ["N", 1.0, 0.3333, 0.3616], ["H", 0.3333, 1.0, 0.34], ["H", 0.1667, 0.1667, 0.34], ["H", 0.3333, 0.5, 0.34], ["H", 0.5, 0.8333, 0.34], ["H", 0.6667, 0.6667, 0.34], ["H", 0.6667, 0.1667, 0.34], ["H", 0.8333, 0.5, 0.34], ["H", 0.0, 0.8333, 0.34], ["H", 1.0, 0.3333, 0.34], ["Ga", 0.9988, 0.5017, 0.0015], ["Ga", 0.1592, 0.8306, 0.9971], ["Ga", 0.0069, 0.0029, 0.9982], ["Ga", 0.1653, 0.3322, 0.0006], ["Ga", 0.3284, 0.6624, 0.001], ["Ga", 0.3324, 0.1658, 0.0025], ["Ga", 0.4968, 0.5019, 0.0034], ["Ga", 0.6638, 0.8328, 0.9982], ["Ga", 0.4952, 0.9981, 0.0019], ["Ga", 0.6636, 0.334, 0.0009], ["Ga", 0.828, 0.6688, 0.9986], ["Ga", 0.8277, 0.1658, 0.9991], ["N", 0.1639, 0.6681, 0.0137], ["N", 0.3259, 0.9937, 0.0135], ["N", 0.1679, 0.1697, 0.0148], ["N", 0.3278, 0.4972, 0.0152], ["N", 0.4971, 0.8294, 0.0135], ["N", 0.5008, 0.3365, 0.015], ["N", 0.6653, 0.671, 0.0144], ["N", 0.8338, 0.0008, 0.0111], ["N", 0.6635, 0.1668, 0.0142], ["N", 0.8315, 0.5031, 0.013], ["N", 0.9956, 0.8317, 0.0128], ["N", 0.9957, 0.3308, 0.0133], ["Ga", 0.1665, 0.6678, 0.0549], ["Ga", 0.3314, 0.9979, 0.055], ["Ga", 0.1665, 0.1671, 0.0555], ["Ga", 0.3321, 0.4994, 0.0559], ["Ga", 0.5001, 0.8321, 0.055], ["Ga", 0.5005, 0.3338, 0.0559], ["Ga", 0.6676, 0.6683, 0.0553], ["Ga", 0.8338, 0.9999, 0.0539], ["Ga", 0.6669, 0.167, 0.0554], ["Ga", 0.8331, 0.5012, 0.0548], ["Ga", 0.9998, 0.8331, 0.0542], ["Ga", 0.9995, 0.3327, 0.055], ["N", 0.0, 0.5, 0.0687], ["N", 0.1667, 0.8333, 0.0687], ["N", 0.0, 0.0, 0.0687], ["N", 0.1667, 0.3333, 0.0687], ["N", 0.3333, 0.6667, 0.0687], ["N", 0.3333, 0.1667, 0.0687], ["N", 0.5, 0.5, 0.0687], ["N", 0.6667, 0.8333, 0.0687], ["N", 0.5, 0.0, 0.0687], ["N", 0.6667, 0.3333, 0.0687], ["N", 0.8333, 0.6667, 0.0687], ["N", 0.8333, 0.1667, 0.0687], ["Ga", 0.0, 0.5, 0.1103], ["Ga", 0.1667, 0.8333, 0.1103], ["Ga", 0.0, 0.0, 0.1103], ["Ga", 0.1667, 0.3333, 0.1103], ["Ga", 0.3333, 0.6667, 0.1103], ["Ga", 0.3333, 0.1667, 0.1103], ["Ga", 0.5, 0.5, 0.1103], ["Ga", 0.6667, 0.8333, 0.1103], ["Ga", 0.5, 0.0, 0.1103], ["Ga", 0.6667, 0.3333, 0.1103], ["Ga", 0.8333, 0.6667, 0.1103], ["Ga", 0.8333, 0.1667, 0.1103], ["N", 0.1667, 0.6667, 0.1239], ["N", 0.3333, 1.0, 0.1239], ["N", 0.1667, 0.1667, 0.1239], ["N", 0.3333, 0.5, 0.1239], ["N", 0.5, 0.8333, 0.1239], ["N", 0.5, 0.3333, 0.1239], ["N", 0.6667, 0.6667, 0.1239], ["N", 0.8333, 1.0, 0.1239], ["N", 0.6667, 0.1667, 0.1239], ["N", 0.8333, 0.5, 0.1239], ["N", 0.0, 0.8333, 0.1239], ["N", 1.0, 0.3333, 0.1239], ["Ga", 0.1667, 0.6667, 0.1655], ["Ga", 0.3333, 1.0, 0.1655], ["Ga", 0.1667, 0.1667, 0.1655], ["Ga", 0.3333, 0.5, 0.1655], ["Ga", 0.5, 0.8333, 0.1655], ["Ga", 0.5, 0.3333, 0.1655], ["Ga", 0.6667, 0.6667, 0.1655], ["Ga", 0.8333, 1.0, 0.1655], ["Ga", 0.6667, 0.1667, 0.1655], ["Ga", 0.8333, 0.5, 0.1655], ["Ga", 0.0, 0.8333, 0.1655], ["Ga", 1.0, 0.3333, 0.1655], ["N", 0.0, 0.5, 0.1791], ["N", 0.1667, 0.8333, 0.1791], ["N", 0.0, 0.0, 0.1791], ["N", 0.1667, 0.3333, 0.1791], ["N", 0.3333, 0.6667, 0.1791], ["N", 0.3333, 0.1667, 0.1791], ["N", 0.5, 0.5, 0.1791], ["N", 0.6667, 0.8333, 0.1791], ["N", 0.5, 0.0, 0.1791], ["N", 0.6667, 0.3333, 0.1791], ["N", 0.8333, 0.6667, 0.1791], ["N", 0.8333, 0.1667, 0.1791], ["Ga", 0.0, 0.5, 0.2206], ["Ga", 0.1667, 0.8333, 0.2206], ["Ga", 0.0, 0.0, 0.2206], ["Ga", 0.1667, 0.3333, 0.2206], ["Ga", 0.3333, 0.6667, 0.2206], ["Ga", 0.3333, 0.1667, 0.2206], ["Ga", 0.5, 0.5, 0.2206], ["Ga", 0.6667, 0.8333, 0.2206], ["Ga", 0.5, 0.0, 0.2206], ["Ga", 0.6667, 0.3333, 0.2206], ["Ga", 0.8333, 0.6667, 0.2206], ["Ga", 0.8333, 0.1667, 0.2206], ["N", 0.1667, 0.6667, 0.2342], ["N", 0.3333, 1.0, 0.2342], ["N", 0.1667, 0.1667, 0.2342], ["N", 0.3333, 0.5, 0.2342], ["N", 0.5, 0.8333, 0.2342], ["N", 0.5, 0.3333, 0.2342], ["N", 0.6667, 0.6667, 0.2342], ["N", 0.8333, 1.0, 0.2342], ["N", 0.6667, 0.1667, 0.2342], ["N", 0.8333, 0.5, 0.2342], ["N", 0.0, 0.8333, 0.2342], ["N", 1.0, 0.3333, 0.2342], ["H", 0.3333, 1.0, 0.2559], ["H", 0.1667, 0.1667, 0.2559], ["H", 0.3333, 0.5, 0.2559], ["H", 0.5, 0.8333, 0.2559], ["H", 0.6667, 0.6667, 0.2559], ["H", 0.6667, 0.1667, 0.2559], ["H", 0.8333, 0.5, 0.2559], ["H", 0.0, 0.8333, 0.2559], ["H", 1.0, 0.3333, 0.2559], ["O", 0.6688, 0.7919, 0.6334], ["O", 0.7703, 0.8331, 0.7863], ["O", 0.1463, 0.1561, 0.7262], ["Ti", 0.1084, 0.8316, 0.6694], ["O", 0.4851, 0.862, 0.914], ["O", 0.3263, 0.7243, 0.8663], ["Ti", 0.6815, 0.6669, 0.6546], ["Ti", 0.6498, 0.1945, 0.8891], ["O", 0.8408, 0.4902, 0.7264], ["Ti", 0.4747, 0.3144, 0.6562], ["O", 0.2501, 0.4102, 0.7898], ["O", 0.328, 0.2644, 0.9209], ["Ti", 0.6307, 0.6378, 0.9419], ["Ti", 0.5288, 0.3422, 0.8458], ["O", 0.1853, 0.6433, 0.9167], ["O", 0.3885, 0.2358, 0.8164], ["O", 0.0083, 0.2334, 0.8588], ["Ti", 0.6307, 0.1688, 0.7687], ["Ti", 0.0687, 0.7787, 0.7623], ["Ti", 0.1612, 0.4814, 0.9407], ["O", 0.3331, 0.1926, 0.6331], ["O", 0.4259, 0.3959, 0.8657], ["O", 0.0149, 0.1786, 0.6787], ["Ga", 0.0766, 0.3382, 0.7764], ["O", 0.5609, 0.5182, 0.7913], ["Ti", 0.3828, 0.3638, 0.7895], ["O", 0.5158, 0.9861, 0.9638], ["O", 0.1297, 0.7946, 0.9588], ["O", 0.6634, 0.3243, 0.6338], ["O", 0.7389, 0.0935, 0.9016], ["O", 0.8413, 0.0129, 0.719], ["Ti", 0.9409, 0.195, 0.8957], ["O", 0.5638, 0.8241, 0.7315], ["Ti", 0.3686, 0.6895, 0.9008], ["O", 0.2589, 0.9191, 0.834], ["O", 0.8663, 0.6381, 0.7736], ["O", 0.833, 0.778, 0.6817], ["O", 0.3503, 0.7279, 0.6343], ["O", 0.0323, 0.0395, 0.6311], ["O", 0.708, 0.4959, 0.681], ["O", 0.7043, 0.0487, 0.7649], ["O", 0.4701, 0.0708, 0.7852], ["O", 0.7858, 0.6716, 0.9604], ["O", 0.9878, 0.4755, 0.9615], ["O", 0.6783, 0.34, 0.961], ["Ti", 0.5014, 0.2716, 0.9376], ["Ti", 0.664, 0.3325, 0.7075], ["Ti", 0.8591, 0.5135, 0.8751], ["O", 0.5191, 0.0135, 0.6347], ["O", 0.708, 0.4878, 0.8537], ["O", 0.352, 0.2569, 0.7604], ["Ti", 0.0919, 0.7412, 0.9226], ["O", 0.1542, 0.3224, 0.9606], ["Ga", 0.3141, 0.0391, 0.8042], ["O", 0.9837, 0.3486, 0.9173], ["O", 0.2843, 0.6091, 0.9637], ["O", 0.1788, 0.8586, 0.8925], ["O", 0.8167, 0.3169, 0.8606], ["O", 0.6415, 0.1709, 0.7289], ["O", 0.9871, 0.1473, 0.779], ["O", 0.6564, 0.8353, 0.9568], ["Ti", 0.0259, 0.542, 0.7144], ["Ti", 0.6207, 0.9687, 0.9391], ["O", 0.3521, 0.4742, 0.7283], ["O", 0.7811, 0.0865, 0.8211], ["Ti", 0.8349, 0.3368, 0.9428], ["O", 0.1299, 0.703, 0.7327], ["O", 0.6098, 0.9974, 0.6834], ["O", 0.9755, 0.8329, 0.7293], ["O", 0.5277, 0.3473, 0.7223], ["Ga", 0.8325, 0.4885, 0.6533], ["O", 0.5273, 0.4845, 0.6356], ["Ti", 0.8241, 0.6653, 0.7095], ["O", 0.5332, 0.1984, 0.8609], ["Ti", 0.6746, 0.0001, 0.7217], ["O", 0.814, 0.3121, 0.6789], ["O", 0.0794, 0.651, 0.7865], ["O", 0.8197, 0.1744, 0.636], ["O", 0.0107, 0.4224, 0.7506], ["O", 0.9841, 0.6445, 0.684], ["O", 0.5787, 0.4601, 0.9206], ["Ti", 0.8989, 0.261, 0.8348], ["O", 0.1378, 0.3234, 0.6361], ["O", 0.3341, 0.2898, 0.6812], ["O", 0.1085, 0.9975, 0.6802], ["O", 0.7577, 0.3606, 0.9076], ["O", 0.98, 0.3849, 0.8049], ["Ti", 0.8163, 0.0168, 0.7887], ["O", 0.4958, 0.5331, 0.9651], ["Ti", 0.7126, 0.6578, 0.7729], ["Ti", 0.0044, 0.0083, 0.7116], ["O", 0.7979, 0.1681, 0.9587], ["O", 0.5429, 0.213, 0.6777], ["O", 0.8156, 0.6316, 0.6333], ["O", 0.3742, 0.7097, 0.6915], ["O", 0.3905, 0.1842, 0.9658], ["O", 0.0256, 0.1185, 0.9114], ["Ti", 0.6634, 0.152, 0.6573], ["O", 0.0174, 0.6218, 0.8552], ["O", 0.087, 0.4558, 0.6892], ["O", 0.1722, 0.9425, 0.7782], ["O", 0.7366, 0.3401, 0.7837], ["O", 0.286, 0.8827, 0.6767], ["Ti", 0.4703, 0.6523, 0.7122], ["O", 0.1155, 0.8206, 0.6329], ["O", 0.6836, 0.6482, 0.7344], ["O", 0.9163, 0.6288, 0.9064], ["O", 0.0792, 0.0227, 0.963], ["O", 0.2682, 0.4756, 0.9093], ["O", 0.5201, 0.1415, 0.9169], ["Ga", 0.1553, 0.1717, 0.9404], ["Ti", 0.4165, 0.4407, 0.9022], ["Ti", 0.9261, 0.4856, 0.7776], ["O", 0.5206, 0.6443, 0.9068], ["Ti", 0.1425, 0.1639, 0.6558], ["O", 0.5553, 0.6267, 0.6832], ["Ti", 0.9931, 0.3246, 0.6623], ["Ti", 0.3374, 0.3079, 0.7228], ["O", 0.974, 0.4677, 0.6355], ["Ti", 0.4167, 0.843, 0.664], ["Ti", 0.1963, 0.7836, 0.8594]]}, "structure_after_r2scan": {"lattice_angstrom": [[9.567, 5.524, 0.0], [-9.567, 5.524, 0.0], [0.0, 0.0, 47.09]], "sites_fractional": [["Ga", 0.9994, 0.4971, 0.5965], ["Ga", 0.1623, 0.8308, 0.5957], ["Ga", 0.0022, 0.0021, 0.5943], ["Ga", 0.165, 0.3338, 0.5966], ["Ga", 0.3359, 0.673, 0.5973], ["Ga", 0.3326, 0.1669, 0.5941], ["Ga", 0.5034, 0.498, 0.5969], ["Ga", 0.6673, 0.8292, 0.5963], ["Ga", 0.5017, 0.9994, 0.5956], ["Ga", 0.6672, 0.3316, 0.5941], ["Ga", 0.8339, 0.6651, 0.5946], ["Ga", 0.8327, 0.1661, 0.5966], ["N", 0.1656, 0.6648, 0.5829], ["N", 0.3323, 0.9978, 0.583], ["N", 0.169, 0.1711, 0.5811], ["N", 0.3356, 0.5027, 0.5847], ["N", 0.5038, 0.8343, 0.5822], ["N", 0.5005, 0.3326, 0.5815], ["N", 0.6661, 0.6634, 0.5817], ["N", 0.8319, 0.999, 0.583], ["N", 0.6672, 0.1652, 0.5816], ["N", 0.8353, 0.4988, 0.5816], ["N", 0.998, 0.8336, 0.5814], ["N", 0.9994, 0.3317, 0.5823], ["Ga", 0.1664, 0.666, 0.5412], ["Ga", 0.3333, 0.9995, 0.5409], ["Ga", 0.167, 0.1679, 0.5403], ["Ga", 0.3338, 0.5006, 0.5419], ["Ga", 0.5007, 0.8334, 0.541], ["Ga", 0.5003, 0.3339, 0.5404], ["Ga", 0.6664, 0.6661, 0.5407], ["Ga", 0.8326, 0.9999, 0.5411], ["Ga", 0.667, 0.1663, 0.5406], ["Ga", 0.8341, 0.5, 0.5405], ["Ga", 0.9996, 0.8333, 0.5404], ["Ga", 0.9998, 0.3331, 0.541], ["N", 0.0, 0.5, 0.5271], ["N", 0.1667, 0.8333, 0.5271], ["N", 0.0, 0.0, 0.5271], ["N", 0.1667, 0.3333, 0.5271], ["N", 0.3333, 0.6667, 0.5271], ["N", 0.3333, 0.1667, 0.5271], ["N", 0.5, 0.5, 0.5271], ["N", 0.6667, 0.8333, 0.5271], ["N", 0.5, 0.0, 0.5271], ["N", 0.6667, 0.3333, 0.5271], ["N", 0.8333, 0.6667, 0.5271], ["N", 0.8333, 0.1667, 0.5271], ["Ga", 0.0, 0.5, 0.4855], ["Ga", 0.1667, 0.8333, 0.4855], ["Ga", 0.0, 0.0, 0.4855], ["Ga", 0.1667, 0.3333, 0.4855], ["Ga", 0.3333, 0.6667, 0.4855], ["Ga", 0.3333, 0.1667, 0.4855], ["Ga", 0.5, 0.5, 0.4855], ["Ga", 0.6667, 0.8333, 0.4855], ["Ga", 0.5, 0.0, 0.4855], ["Ga", 0.6667, 0.3333, 0.4855], ["Ga", 0.8333, 0.6667, 0.4855], ["Ga", 0.8333, 0.1667, 0.4855], ["N", 0.1667, 0.6667, 0.4719], ["N", 0.3333, 1.0, 0.4719], ["N", 0.1667, 0.1667, 0.4719], ["N", 0.3333, 0.5, 0.4719], ["N", 0.5, 0.8333, 0.4719], ["N", 0.5, 0.3333, 0.4719], ["N", 0.6667, 0.6667, 0.4719], ["N", 0.8333, 1.0, 0.4719], ["N", 0.6667, 0.1667, 0.4719], ["N", 0.8333, 0.5, 0.4719], ["N", 0.0, 0.8333, 0.4719], ["N", 1.0, 0.3333, 0.4719], ["Ga", 0.1667, 0.6667, 0.4304], ["Ga", 0.3333, 1.0, 0.4304], ["Ga", 0.1667, 0.1667, 0.4304], ["Ga", 0.3333, 0.5, 0.4304], ["Ga", 0.5, 0.8333, 0.4304], ["Ga", 0.5, 0.3333, 0.4304], ["Ga", 0.6667, 0.6667, 0.4304], ["Ga", 0.8333, 1.0, 0.4304], ["Ga", 0.6667, 0.1667, 0.4304], ["Ga", 0.8333, 0.5, 0.4304], ["Ga", 0.0, 0.8333, 0.4304], ["Ga", 1.0, 0.3333, 0.4304], ["N", 0.0, 0.5, 0.4168], ["N", 0.1667, 0.8333, 0.4168], ["N", 0.0, 0.0, 0.4168], ["N", 0.1667, 0.3333, 0.4168], ["N", 0.3333, 0.6667, 0.4168], ["N", 0.3333, 0.1667, 0.4168], ["N", 0.5, 0.5, 0.4168], ["N", 0.6667, 0.8333, 0.4168], ["N", 0.5, 0.0, 0.4168], ["N", 0.6667, 0.3333, 0.4168], ["N", 0.8333, 0.6667, 0.4168], ["N", 0.8333, 0.1667, 0.4168], ["Ga", 0.0, 0.5, 0.3752], ["Ga", 0.1667, 0.8333, 0.3752], ["Ga", 0.0, 0.0, 0.3752], ["Ga", 0.1667, 0.3333, 0.3752], ["Ga", 0.3333, 0.6667, 0.3752], ["Ga", 0.3333, 0.1667, 0.3752], ["Ga", 0.5, 0.5, 0.3752], ["Ga", 0.6667, 0.8333, 0.3752], ["Ga", 0.5, 0.0, 0.3752], ["Ga", 0.6667, 0.3333, 0.3752], ["Ga", 0.8333, 0.6667, 0.3752], ["Ga", 0.8333, 0.1667, 0.3752], ["N", 0.1667, 0.6667, 0.3616], ["N", 0.3333, 1.0, 0.3616], ["N", 0.1667, 0.1667, 0.3616], ["N", 0.3333, 0.5, 0.3616], ["N", 0.5, 0.8333, 0.3616], ["N", 0.5, 0.3333, 0.3616], ["N", 0.6667, 0.6667, 0.3616], ["N", 0.8333, 1.0, 0.3616], ["N", 0.6667, 0.1667, 0.3616], ["N", 0.8333, 0.5, 0.3616], ["N", 0.0, 0.8333, 0.3616], ["N", 1.0, 0.3333, 0.3616], ["H", 0.3333, 1.0, 0.34], ["H", 0.1667, 0.1667, 0.34], ["H", 0.3333, 0.5, 0.34], ["H", 0.5, 0.8333, 0.34], ["H", 0.6667, 0.6667, 0.34], ["H", 0.6667, 0.1667, 0.34], ["H", 0.8333, 0.5, 0.34], ["H", 0.0, 0.8333, 0.34], ["H", 1.0, 0.3333, 0.34], ["Ga", 0.0007, 0.5022, 0.0012], ["Ga", 0.1622, 0.8318, 0.9973], ["Ga", 0.0093, 0.0043, 0.9979], ["Ga", 0.1677, 0.3332, 0.0004], ["Ga", 0.3298, 0.663, 0.0009], ["Ga", 0.3351, 0.167, 0.0019], ["Ga", 0.4991, 0.5034, 0.0033], ["Ga", 0.6666, 0.8341, 0.9985], ["Ga", 0.4988, 0.9994, 0.0012], ["Ga", 0.666, 0.3341, 0.0003], ["Ga", 0.8302, 0.6696, 0.9988], ["Ga", 0.8311, 0.1675, 0.9992], ["N", 0.1654, 0.6685, 0.0137], ["N", 0.3298, 0.9957, 0.0132], ["N", 0.1707, 0.1706, 0.0145], ["N", 0.3299, 0.498, 0.0151], ["N", 0.499, 0.8306, 0.0131], ["N", 0.5033, 0.3372, 0.0145], ["N", 0.6675, 0.672, 0.0145], ["N", 0.8364, 0.002, 0.0112], ["N", 0.6663, 0.1679, 0.0141], ["N", 0.8331, 0.503, 0.0128], ["N", 0.9984, 0.8332, 0.0126], ["N", 0.9988, 0.3324, 0.0132], ["Ga", 0.1665, 0.6677, 0.0549], ["Ga", 0.332, 0.9983, 0.0548], ["Ga", 0.1668, 0.1672, 0.0553], ["Ga", 0.3322, 0.4994, 0.0558], ["Ga", 0.5003, 0.8325, 0.0548], ["Ga", 0.5008, 0.3338, 0.0556], ["Ga", 0.6678, 0.6684, 0.0554], ["Ga", 0.8342, 0.0002, 0.0539], ["Ga", 0.667, 0.1671, 0.0552], ["Ga", 0.8332, 0.501, 0.0547], ["Ga", 1.0, 0.8333, 0.0542], ["Ga", 0.9998, 0.3329, 0.0549], ["N", 0.0, 0.5, 0.0687], ["N", 0.1667, 0.8333, 0.0687], ["N", 0.0, 0.0, 0.0687], ["N", 0.1667, 0.3333, 0.0687], ["N", 0.3333, 0.6667, 0.0687], ["N", 0.3333, 0.1667, 0.0687], ["N", 0.5, 0.5, 0.0687], ["N", 0.6667, 0.8333, 0.0687], ["N", 0.5, 0.0, 0.0687], ["N", 0.6667, 0.3333, 0.0687], ["N", 0.8333, 0.6667, 0.0687], ["N", 0.8333, 0.1667, 0.0687], ["Ga", 0.0, 0.5, 0.1103], ["Ga", 0.1667, 0.8333, 0.1103], ["Ga", 0.0, 0.0, 0.1103], ["Ga", 0.1667, 0.3333, 0.1103], ["Ga", 0.3333, 0.6667, 0.1103], ["Ga", 0.3333, 0.1667, 0.1103], ["Ga", 0.5, 0.5, 0.1103], ["Ga", 0.6667, 0.8333, 0.1103], ["Ga", 0.5, 0.0, 0.1103], ["Ga", 0.6667, 0.3333, 0.1103], ["Ga", 0.8333, 0.6667, 0.1103], ["Ga", 0.8333, 0.1667, 0.1103], ["N", 0.1667, 0.6667, 0.1239], ["N", 0.3333, 1.0, 0.1239], ["N", 0.1667, 0.1667, 0.1239], ["N", 0.3333, 0.5, 0.1239], ["N", 0.5, 0.8333, 0.1239], ["N", 0.5, 0.3333, 0.1239], ["N", 0.6667, 0.6667, 0.1239], ["N", 0.8333, 1.0, 0.1239], ["N", 0.6667, 0.1667, 0.1239], ["N", 0.8333, 0.5, 0.1239], ["N", 0.0, 0.8333, 0.1239], ["N", 1.0, 0.3333, 0.1239], ["Ga", 0.1667, 0.6667, 0.1655], ["Ga", 0.3333, 1.0, 0.1655], ["Ga", 0.1667, 0.1667, 0.1655], ["Ga", 0.3333, 0.5, 0.1655], ["Ga", 0.5, 0.8333, 0.1655], ["Ga", 0.5, 0.3333, 0.1655], ["Ga", 0.6667, 0.6667, 0.1655], ["Ga", 0.8333, 1.0, 0.1655], ["Ga", 0.6667, 0.1667, 0.1655], ["Ga", 0.8333, 0.5, 0.1655], ["Ga", 0.0, 0.8333, 0.1655], ["Ga", 1.0, 0.3333, 0.1655], ["N", 0.0, 0.5, 0.1791], ["N", 0.1667, 0.8333, 0.1791], ["N", 0.0, 0.0, 0.1791], ["N", 0.1667, 0.3333, 0.1791], ["N", 0.3333, 0.6667, 0.1791], ["N", 0.3333, 0.1667, 0.1791], ["N", 0.5, 0.5, 0.1791], ["N", 0.6667, 0.8333, 0.1791], ["N", 0.5, 0.0, 0.1791], ["N", 0.6667, 0.3333, 0.1791], ["N", 0.8333, 0.6667, 0.1791], ["N", 0.8333, 0.1667, 0.1791], ["Ga", 0.0, 0.5, 0.2206], ["Ga", 0.1667, 0.8333, 0.2206], ["Ga", 0.0, 0.0, 0.2206], ["Ga", 0.1667, 0.3333, 0.2206], ["Ga", 0.3333, 0.6667, 0.2206], ["Ga", 0.3333, 0.1667, 0.2206], ["Ga", 0.5, 0.5, 0.2206], ["Ga", 0.6667, 0.8333, 0.2206], ["Ga", 0.5, 0.0, 0.2206], ["Ga", 0.6667, 0.3333, 0.2206], ["Ga", 0.8333, 0.6667, 0.2206], ["Ga", 0.8333, 0.1667, 0.2206], ["N", 0.1667, 0.6667, 0.2342], ["N", 0.3333, 1.0, 0.2342], ["N", 0.1667, 0.1667, 0.2342], ["N", 0.3333, 0.5, 0.2342], ["N", 0.5, 0.8333, 0.2342], ["N", 0.5, 0.3333, 0.2342], ["N", 0.6667, 0.6667, 0.2342], ["N", 0.8333, 1.0, 0.2342], ["N", 0.6667, 0.1667, 0.2342], ["N", 0.8333, 0.5, 0.2342], ["N", 0.0, 0.8333, 0.2342], ["N", 1.0, 0.3333, 0.2342], ["H", 0.3333, 1.0, 0.2559], ["H", 0.1667, 0.1667, 0.2559], ["H", 0.3333, 0.5, 0.2559], ["H", 0.5, 0.8333, 0.2559], ["H", 0.6667, 0.6667, 0.2559], ["H", 0.6667, 0.1667, 0.2559], ["H", 0.8333, 0.5, 0.2559], ["H", 0.0, 0.8333, 0.2559], ["H", 1.0, 0.3333, 0.2559], ["O", 0.6656, 0.7892, 0.6347], ["O", 0.778, 0.8288, 0.7889], ["O", 0.1545, 0.1608, 0.7276], ["Ti", 0.1211, 0.8409, 0.6699], ["O", 0.4969, 0.8667, 0.9145], ["O", 0.3469, 0.733, 0.8661], ["Ti", 0.6848, 0.6676, 0.656], ["Ti", 0.6554, 0.2068, 0.8869], ["O", 0.8512, 0.4949, 0.7263], ["Ti", 0.4762, 0.314, 0.6565], ["O", 0.266, 0.4106, 0.79], ["O", 0.3312, 0.2697, 0.9191], ["Ti", 0.6362, 0.6389, 0.942], ["Ti", 0.5664, 0.3825, 0.8411], ["O", 0.1977, 0.649, 0.9163], ["O", 0.3884, 0.2361, 0.8173], ["O", 0.015, 0.2245, 0.8585], ["Ti", 0.6494, 0.1756, 0.7697], ["Ti", 0.0862, 0.7848, 0.7645], ["Ti", 0.168, 0.4838, 0.94], ["O", 0.3345, 0.1932, 0.6334], ["O", 0.4597, 0.4218, 0.8636], ["O", 0.0207, 0.1869, 0.6792], ["Ga", 0.0933, 0.341, 0.7765], ["O", 0.5851, 0.5003, 0.7997], ["Ti", 0.3965, 0.3609, 0.7902], ["O", 0.5278, 0.9982, 0.963], ["O", 0.1419, 0.8013, 0.9589], ["O", 0.6645, 0.3248, 0.6335], ["O", 0.7439, 0.105, 0.9024], ["O", 0.8494, 0.0172, 0.7196], ["Ti", 0.9439, 0.2007, 0.8951], ["O", 0.5735, 0.8225, 0.731], ["Ti", 0.3807, 0.695, 0.9009], ["O", 0.278, 0.9259, 0.8347], ["O", 0.8866, 0.6418, 0.7771], ["O", 0.8295, 0.7782, 0.684], ["O", 0.3494, 0.7291, 0.6344], ["O", 0.0343, 0.0403, 0.6319], ["O", 0.7208, 0.4995, 0.6808], ["O", 0.7088, 0.043, 0.7652], ["O", 0.489, 0.0846, 0.7864], ["O", 0.7898, 0.6704, 0.9606], ["O", 0.9904, 0.4752, 0.9613], ["O", 0.6777, 0.334, 0.9603], ["Ti", 0.5018, 0.2722, 0.9366], ["Ti", 0.674, 0.3371, 0.7074], ["Ti", 0.8833, 0.5227, 0.8756], ["O", 0.5229, 0.0136, 0.6348], ["O", 0.743, 0.5142, 0.8537], ["O", 0.3726, 0.2617, 0.76], ["Ti", 0.1087, 0.751, 0.9225], ["O", 0.1607, 0.3263, 0.9601], ["Ga", 0.3308, 0.0491, 0.8055], ["O", 0.9918, 0.3583, 0.9162], ["O", 0.2873, 0.6107, 0.9637], ["O", 0.1977, 0.87, 0.8929], ["O", 0.8414, 0.3249, 0.8616], ["O", 0.656, 0.1786, 0.7299], ["O", 0.9917, 0.15, 0.7803], ["O", 0.6635, 0.8392, 0.9574], ["Ti", 0.0362, 0.5529, 0.7152], ["Ti", 0.6332, 0.9747, 0.9392], ["O", 0.3556, 0.4752, 0.7293], ["O", 0.7859, 0.089, 0.821], ["Ti", 0.8391, 0.3382, 0.942], ["O", 0.1438, 0.7113, 0.7347], ["O", 0.6146, 0.9988, 0.6837], ["O", 0.9835, 0.8389, 0.7312], ["O", 0.5379, 0.3553, 0.7209], ["Ga", 0.8272, 0.4854, 0.651], ["O", 0.53, 0.4845, 0.6363], ["Ti", 0.8383, 0.6729, 0.7115], ["O", 0.5698, 0.2332, 0.8557], ["Ti", 0.6817, 0.001, 0.7222], ["O", 0.8158, 0.3082, 0.679], ["O", 0.1045, 0.6631, 0.7888], ["O", 0.8233, 0.1768, 0.636], ["O", 0.0279, 0.4324, 0.7524], ["O", 0.9996, 0.6643, 0.6871], ["O", 0.5833, 0.4611, 0.9207], ["Ti", 0.9128, 0.2618, 0.8348], ["O", 0.1413, 0.3256, 0.6362], ["O", 0.336, 0.2903, 0.6815], ["O", 0.1125, 0.0012, 0.6812], ["O", 0.7625, 0.3673, 0.9071], ["O", 0.0083, 0.3944, 0.8069], ["Ti", 0.8216, 0.0146, 0.7896], ["O", 0.5001, 0.5361, 0.965], ["Ti", 0.7284, 0.652, 0.7774], ["Ti", 0.0132, 0.0114, 0.7131], ["O", 0.808, 0.1729, 0.9588], ["O", 0.5485, 0.215, 0.6779], ["O", 0.818, 0.6367, 0.6335], ["O", 0.3762, 0.7104, 0.691], ["O", 0.3852, 0.1848, 0.9646], ["O", 0.0256, 0.1243, 0.9121], ["Ti", 0.6671, 0.1512, 0.6578], ["O", 0.042, 0.6281, 0.8559], ["O", 0.0873, 0.4605, 0.6896], ["O", 0.189, 0.951, 0.7795], ["O", 0.7613, 0.3446, 0.7857], ["O", 0.2995, 0.894, 0.6771], ["Ti", 0.4681, 0.6521, 0.7122], ["O", 0.1208, 0.8227, 0.6334], ["O", 0.7005, 0.6414, 0.7395], ["O", 0.9336, 0.6349, 0.9074], ["O", 0.0769, 0.0251, 0.9623], ["O", 0.279, 0.4813, 0.9089], ["O", 0.516, 0.15, 0.9127], ["Ga", 0.1618, 0.1754, 0.9399], ["Ti", 0.4283, 0.447, 0.9006], ["Ti", 0.9522, 0.4934, 0.7811], ["O", 0.531, 0.6483, 0.9069], ["Ti", 0.145, 0.1685, 0.6559], ["O", 0.5584, 0.6185, 0.6855], ["Ti", 0.9952, 0.3277, 0.6627], ["Ti", 0.3458, 0.3114, 0.7231], ["O", 0.9756, 0.4722, 0.6358], ["Ti", 0.4225, 0.8461, 0.6634], ["Ti", 0.2167, 0.7921, 0.8602]]}, "definitions": "The barrier for holes is the channel's valence edge less the insulator's, and that for electrons is the insulator's conduction edge less the channel's. By our own rule, the glass's valence edge passes over one filled level for every 20 anions, which in oxides usually puts it 0.2 to 0.7 eV under the highest, and with nitrogen can put it further. Its conduction edge passes over up to as many empty levels that are spread over fewer than ten atoms.", "run_times": ["r²SCAN and HSE06 on the channel's crystal (4 atoms): 11 s on 16 vCPUs (Intel Xeon).", "melt, quench and vibrations of the glass with PET-MAD, 6 runs (106 atoms): 951 to 2,328 s each on 4 vCPUs (AMD EPYC, Intel Xeon).", "r²SCAN relaxation of the glass in the DFT code, 6 runs (106 atoms): 289 to 1,192 s each on 16 vCPUs (AMD EPYC, Intel Xeon).", "levels of the glass in the DFT code, once with HSE06 and twice with dielectric-dependent PBE0, 6 runs (106 atoms): 273 to 682 s each on 16 vCPUs (AMD EPYC, Intel Xeon).", "melt and quench of the insulator on the channel with PET-MAD, 10 runs (289 atoms): 696 to 1,691 s each on 16 vCPUs (AMD EPYC, Intel Xeon).", "r²SCAN relaxation of the stack in the DFT code, 10 runs (379 atoms): 372 to 1,015 s each on 16 vCPUs (AMD EPYC, Intel Xeon)."]}